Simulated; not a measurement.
{"formula": "Pt2TaAl", "space_group": "P4/mmm", "property": "electric field gradients and quadrupole couplings", "method": {"name": "r²SCAN", "program": "dft", "known_error": "These runs use's own PAW data, which differ from the ground state's."}, "notes": ["The gradients are for atoms at rest. Vzz is the tensor's principal value of largest size. A coupling is the size of eQVzz/h, for the isotope's tabulated quadrupole moment Q (Stone, IAEA, INDC(NDS)-0833, 2021).", "Spin–orbit coupling is left out, which can move the gradients at and beside Pt and Ta. In our tests it moved some heavy elements' by next to nothing, and Bi's in Bi₂Se₃ by over half.", "We haven't compared a gradient at Pt with measurement, so the known error doesn't cover it."], "caution": "Some of these results are doubtful; see the notes after them.", "values": {"sites": {"Pt": {"Vzz_1e21_V_per_m2": 0.93, "asymmetry": 0.0, "Vzz_axis": "along c"}, "Ta": {"Vzz_1e21_V_per_m2": 5.3, "asymmetry": 0.0, "isotope": "181Ta", "quadrupole_coupling_size_MHz": 406, "highest_NQR_line_MHz": 87.0}, "Al": {"Vzz_1e21_V_per_m2": 0.1, "asymmetry": 0.0, "isotope": "27Al", "quadrupole_coupling_size_MHz": 0.341, "highest_NQR_line_MHz": 0.102}}}, "structure": {"cell": {"a": 2.895, "c": 7.265}, "sites": [["Pt", "2g", 0, 0, 0.2749], ["Ta", "1c", 0.5, 0.5, 0], ["Al", "1d", 0.5, 0.5, 0.5]], "relaxed_in": "r²SCAN", "starting_structure": "a calculated one from the Alexandria database"}, "ground_state": {"method": "r²SCAN", "program": "dft", "energy_above_hull_meV_per_atom": 60, "magnetic_order": "none"}, "notes_on_the_results": {"notes": ["At Pt, a coarser mesh of k-points changes the gradient by 5%.", "By Löwdin's projections in the DFT code, Pt's d orbitals hold 8.97 electrons, and dxy + dx²−y² − (dxz + dyz)/2 − dz² is +0.01, with z along the axis of Vzz. These counts move charge from anions to cations, so they compare only between sites with like neighbours, and to about 0.03 electron. A positive imbalance makes Vzz more positive, but uneven p orbitals, which aren't counted, often outweigh it.", "The gradient at Pt is what is left of large parts that cancel.", "At Ta and Al, a coarser mesh of k-points may change the gradient by up to a quarter, or by 0.04 × 10²¹ V/m² where it is small."]}, "run_times": {"this_property": ["r²SCAN single point with electric field gradients (4 atoms, 15,884 k-points): 72 s on 4 vCPUs (Intel Xeon).", "r²SCAN single point with electric field gradients on a coarser k-mesh as a check (4 atoms, 6,272 k-points): 60 s on 4 vCPUs (Intel Xeon).", "r²SCAN single point (4 atoms, 3,468 k-points): 13 s on 4 vCPUs (AMD EPYC).", "Together these used 9.7 vCPU-minutes."]}}